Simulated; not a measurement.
{"formula": "Li4LaCu3F12", "space_group": "Im-3", "property": "band gap", "method": {"name": "HSE06, without phonons or spin–orbit coupling", "program": "dft", "known_error": "In our tests HSE06 and r²SCAN disagreed on which magnets are half-metals, as on Co₂MnSi and Co₂FeSi, and we have no test of one spin's gap against measurement."}, "notes": ["HSE06 exaggerates a metal's splitting of the spins, and can make a half-metal of one that really has no such gap, or no moments.", "The calculation keeps the crystal's symmetry, so it could miss a gap that needs orbitals or charges to order, or atoms to pair.", "The remaining notes are on the crystal's structure and ground state.", "Without a U, r²SCAN can turn an insulating oxide or halide with moments into a metal.", "r²SCAN can give a metal moments that are too large, or that the real one lacks, and can choose the wrong order."], "caution": "The crystal's structure or ground state is in some doubt; see the notes after the results.", "values": {"band_gap_eV": 0.0, "gap_of_one_spin_eV": 6.98, "sizes_of_the_largest_moments_within_atomic_spheres_μB": {"Cu": 0.57}}, "structure": {"cell": {"a": 7.431}, "sites": [["Li", "8c", 0.25, 0.25, 0.25], ["La", "2a", 0, 0, 0], ["Cu", "6b", 0, 0.5, 0.5], ["F", "24g", 0, 0.1736, 0.2997]], "relaxed_in": "r²SCAN", "starting_structure": "a calculated one from the Alexandria database"}, "ground_state": {"method": "r²SCAN", "program": "dft", "energy_above_hull_meV_per_atom": 27, "band_gap_eV": 0.0, "magnetic_order": "ferromagnetic", "kind_of_order_is_decided_in_this_method": false}, "notes_on_the_results": {"notes": ["It is a half-metal in HSE06: the majority spin has a gap of 6.98 eV, with the Fermi level about 4.1 eV above the gap's lower edge.", "In r²SCAN it is a half-metal too.", "The remaining notes are on the crystal's structure and ground state.", "The magnetic order is undecided, since the lowest states are too close to rank with confidence.", "The ground state's Fermi level lies less than 0.1 eV above a gap of about 1.8 eV, with 1 electron between them for every 20 atoms, and less than 0.1 eV below a gap of about 2.8 eV, with 2 holes between them for every 20 atoms. A functional without exact exchange, or a high symmetry, can spread out a carrier that the real crystal traps."]}, "run_times": {"this_property": ["HSE06 single point with band energies (20 atoms, 5×5×5 k-mesh, bands at 6 k-points, spin-polarised): 90 s on 16 vCPUs (Intel Xeon).", "HSE06 single point with band energies (20 atoms, 5×5×5 k-mesh, bands at 6 k-points, spin-polarised): 87 s on 32 vCPUs (Intel Xeon).", "PBEsol+U single point, 2 runs (20 atoms, 3×3×3 k-mesh, spin-polarised): 7 to 8 s each on 4 vCPUs (Intel Xeon).", "PBEsol+U search for the lowest filling of the orbitals (20 atoms, 3×3×3 k-mesh, spin-polarised, light settings): 7 s on 4 vCPUs (Intel Xeon).", "Together these used 72 vCPU-minutes."]}}